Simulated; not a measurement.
{"formula": "Mg2CdZn2S5", "space_group": "I-4m2", "property": "Pockels effect", "method": {"name": "r²SCAN perturbation theory for χ⁽²⁾, the Raman tensors, the Born charges and the vibrations at Γ, in a clamped cell at 0 K and at low optical frequency", "program": "The DFT code, with our own scripts for combining those by Veithen, Gonze and Ghosez's formula", "known_error": "In our tests on ten bulk crystals with gaps over 1.5 eV in r²SCAN, a main entry was typically 16% from the measured one and 0.6 to 1.3 times it, but three or four times off against films of AlN and GaN, and other entries were rougher."}, "notes": ["r is in Voigt's notation, with x, y and z along a, b and c. Symmetry gives the entries that aren't listed, and all change sign in the inverted crystal.", "Each largest value is over all polarisations of the light and directions of the field. The field's sense, which isn't given, is the one that makes r positive, and its parts' signs follow that.", "A field E changes the refractive index n by −n³rE/2.", "The remaining notes are on the crystal's structure and ground state.", "The gap in r²SCAN is typically 20 to 30% too narrow, by our tests."], "values": {"largest_r_pm_per_V": 1.59, "largest_n3r_pm_per_V": 16.1, "largest_n3r_over_the_permittivity_along_the_field_pm_per_V": 2.09, "of_the_largest_r": {"light_polarised": "at θ = 54° from z and φ = 0° from x", "field": "at θ = 56° from z and φ = 0° from x", "electrons_part_pm_per_V": 1.24, "ions_part_pm_per_V": 0.35, "clamped_permittivity_along_the_field": 7.74, "vibrations_that_give_most": [{"frequency_cm-1": 90, "part_pm_per_V": 0.18, "kinetic_energy": "36% on S, 36% on Zn and 25% on Mg"}, {"frequency_cm-1": 48, "part_pm_per_V": 0.09, "kinetic_energy": "55% on Cd, 25% on Zn and 20% on S"}]}, "r_pm_per_V": {"r51": 1.38, "r13": 1.35}, "electrons_parts_pm_per_V": {"r51": 1.08, "r13": 1.06}, "ions_parts_pm_per_V": {"r51": 0.31, "r13": 0.29}, "refractive_indices_for_light_polarised": {"across c": 2.173, "along c": 2.155}}, "structure": {"cell": {"a": 3.943, "c": 28.148}, "sites": [["Mg", "4e", 0, 0, 0.3931], ["Cd", "2a", 0, 0, 0], ["Zn", "4e", 0, 0, 0.2041], ["S", "2c", 0, 0.5, 0.25], ["S", "4f", 0, 0.5, 0.0562], ["S", "4f", 0, 0.5, 0.6581]], "relaxed_in": "r²SCAN", "starting_structure": "a calculated one, made by putting other elements into a structure from the Materials Project or the Crystallography Open Database and relaxing it with the learned potential PET-OMat"}, "ground_state": {"method": "r²SCAN", "program": "dft", "energy_above_hull_meV_per_atom": 26, "magnetic_order": "none"}, "notes_on_the_results": {"notes": ["The electrons' response keeps r²SCAN's own gap, which is about 2.8 eV on its k-mesh, though a mesh can miss the band edges. The cell is clamped, as above its acoustic resonances, so the part that a piezoelectric strain adds is left out.", "The product n³r is largest for about the same light and field as r.", "The ratio of n³r to the clamped permittivity along the field is largest for about the same light and field as r."]}, "run_times": {"this_property": ["r²SCAN DFPT Raman tensors and χ⁽²⁾ with their ground state (10 atoms, 49 k-points, 200-point k-mesh for the density and further k-points of its own for the field's response): 1.7 min on 16 vCPUs (AMD EPYC).", "r²SCAN DFPT Γ-point phonons, permittivity and Born charges with their ground state (10 atoms, 81 k-points, further k-points of its own for the field's response): 95 s on 4 vCPUs (Intel Xeon Platinum 8488C).", "Together these used 34 vCPU-minutes."]}}